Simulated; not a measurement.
{"step": "Rh(hfac)(CO)2* → Rh(CF3C(O)CC(CF3)O)(CO)2* + H*", "covered_by": "Zn*, 25 in the cell, or 15.9 a nm²", "abbreviations": {"hfac": "hexafluoroacetylacetonate, C5HO2F6"}, "face": "Rh(111)", "about": "Part of a network of reactions for the thermal atomic layer deposition of Rh on itself. The slab was cut from the crystal at rev-vdW-DF2's lattice (a = 3.811 Å), and is 6.6 Å thick, with its lowest 50% of atoms held. In rev-vdW-DF2's tests of this slab with Cl, CO and an adatom, a finer k-mesh than the energies' moved an energy of adsorption by up to 0.01 eV (0.6%), a wider cell (where the site was the same) by 0.04 eV (2.1%), and more held layers by 0.06 eV (3.0%), where the percentages are of those energies' mean size. The clean slab has no moment in rev-vdW-DF2, but r²SCAN+rVV10 has a magnetic state that is 3 meV an atom lower, which isn't used.", "method": "Plane-wave PAW DFT in our DFT code. rev-vdW-DF2 made the structures and vibrations, from starts that learned potentials proposed, and r²SCAN+rVV10, optB88-vdW and RPBE are single points on those structures. optB88-vdW is close kin to rev-vdW-DF2, so their agreement shows little. RPBE has no dispersion, so it binds large fragments too weakly, to the slab and to each other. A star marks what is adsorbed. Energies are electronic, with no zero-point energy unless they say so. PET-MAD ran with D3 dispersion. The slab is Rh100, with its lowest 50 atoms held, in a cell of 1.57 nm² by 27.5 Å, with a dipole correction. Its k-mesh is 2×2 shifted for structures and 3×3 for energies, which are extrapolated from a Gaussian smearing of 0.2 eV. Each energy had a search for lower electronic states. rev-vdW-DF2's also tested for a magnet, and the other methods have spin only where it found one. In a bond or a structure the slab's atoms are marked (s) and the layer's (l), and z is from the slab's highest atom under the layer alone. Atoms count as bonded within 1.22 times the sum of their covalent radii plus 0.1 Å, and hollows of different stacking aren't told apart. Wavenumbers are with the slab held still, so by the reduced mass the stretch of a bond to one of its atoms is too low, by up to about half where that atom is much the lighter. The layer is held still too, so the stretch of a heavy atom's bond to one of its light atoms can be several times too low. The layer serves as the surface. Its atoms stay near their places in the lowest arrangement found in which all touch the slab, and none of the slab's moves by over about 1.8 Å. Each energy is taken against that layer alone. Whatever the equation names is added to the whole layer. Whether such a layer would form, or last at a process's temperature, isn't tested here. Each reactant and product is at its lowest found, in a cell of its own with the whole layer.", "the_layer_alone_in_rev-vdW-DF2": {"copies_by_their_bonds": {"Zn to 3 Rh": 25}, "contacts_of_bonding_length_between_copies": {"Zn–Zn": 75}}, "search": "The learned potential PET-MAD began 18 scans and 40 guesses with the bonds half made, and refined the lowest. DFT tried 2 of its lowest paths, and a lower one may exist. Moves between sites are taken to be faster than the step.", "known_errors": ["Against 15 barriers of small molecules on Ru, Rh, Ir and NiAl, derived from measurements (three are those of functionals that match molecular beams, one of them RPBE), the mean absolute error was 0.41 eV (46% of the mean size) in rev-vdW-DF2, 0.50 (55%) in r²SCAN+rVV10, 0.35 (39%) in optB88-vdW and 0.16 (18%) in RPBE. On average rev-vdW-DF2 put the 7 from the gas 0.56 eV (77%) too low, the 5 splittings on the surface 0.29 eV (31%) too low and the 3 recombinations 0.28 eV (22%) too high. In rev-vdW-DF2, 29 differences between them of over 0.2 eV (0.87 on average) were 58% off, and 86% had the right sign. So rev-vdW-DF2 missed our pass mark (0.2 eV and 25%, with differences under 50% off and 85% right in sign). RPBE met it. Trends between faces are barely tested. No measured case had a halogen, a precursor or a large ligand, or was on Mo or a silicide.", "In all 26 whole reactions that were checked against tabulated enthalpies (of metal halides, carbonyls and RuO₄), all four methods put the way from the gaseous precursor to the film too far uphill, by a mean 1.6 to 1.9 eV a molecule (47% to 57% of the mean size). Their spread doesn't show this error, and how it's shared among the steps is unknown.", "That check is of clean faces. Among spectators only two values were checked, water's binding among O on Ru and CO's barrier to burning among O on Rh (with 0.44 of a layer, against the measured 0.5), and the mean absolute error was 0.18 eV (20% of the mean size) in rev-vdW-DF2, 0.33 (37%) in r²SCAN+rVV10, 0.18 (21%) in optB88-vdW and 0.27 (30%) in RPBE. These are too few for a pass.", "A lower arrangement may exist. A fragment that is no step's reactant has seldom had such a start.", "Of 161 random states and tops on covered faces, a search twice as long from another seed found one lower by over 0.1 eV for 29 (18%), by 1.12 eV at most, and only a higher one for 25. It found one for 1 of the 2 that had none.", "In 14 random cases with no spin in the narrower cells, VASP's r²SCAN+rVV10 gave the saddles' heights over their two ends within 0.008 eV of this program's on average (1.0% of their mean size), and 0.04 eV at worst."], "outcome": "The top is a saddle that was converged on DFT's forces, with a negative curvature along its mode. DFT relaxations from its two sides gave the structures before and after it. Those could stop at 0.05 eV/Å, so either may be a shelf and no true minimum.", "top_above_the_reactants_eV": {"covered": {"rev-vdW-DF2": 2.62, "r²SCAN+rVV10": 2.69, "optB88-vdW": 2.71, "RPBE": 2.81, "range": "0.19 eV, 7% of their mean size (0.09 eV without RPBE)"}, "clean": {"rev-vdW-DF2": 1.36, "r²SCAN+rVV10": 1.48, "optB88-vdW": 1.49, "RPBE": 1.28}}, "top_above_the_free_molecule_eV": {"covered": {"rev-vdW-DF2": 1.68, "r²SCAN+rVV10": 1.12, "optB88-vdW": 1.52, "RPBE": 4.09, "range": "2.97 eV, 141% of their mean size (0.56 eV without RPBE)", "signs": "agree"}, "clean": {"rev-vdW-DF2": -2.02, "r²SCAN+rVV10": -2.78, "optB88-vdW": -1.92, "RPBE": 0.88}}, "rise_of_the_top_from_the_clean_face_eV": {"rev-vdW-DF2": 3.69, "r²SCAN+rVV10": 3.9, "optB88-vdW": 3.44, "RPBE": 3.21, "range": "0.69 eV, 19% of their mean size (0.46 eV without RPBE)", "signs": "agree"}, "rates": {"about": "By transition-state theory, at kT/h over the highest in free energy of the top and the two sides, with no tunnelling, diffusion or count of equivalent paths. Where two fragments meet, a constant is per site, and is to be multiplied by both coverages. The adsorbate's atoms vibrate harmonically on a rigid slab, with imaginary modes and those under 50 cm⁻¹ raised to that, which understates the entropy of what is loosely bound. They leave out the layer's own vibrations and the entropy of its arrangements. The products apart have no energy here, so no rise to them is counted.", "°C": [200, 300, 400], "forward": {"rev-vdW-DF2_zero_point_change_to_the_top_eV": -0.29, "rev-vdW-DF2_prefactor_over_the_top_at_300_°C_per_s": "4.6e+13", "log10_rate_constant_per_s": {"rev-vdW-DF2": [-11.4, -6.9, -3.7], "r²SCAN+rVV10": [-12.1, -7.4, -4.2], "optB88-vdW": [-12.3, -7.6, -4.3], "RPBE": [-13.3, -8.5, -5.0], "range": [1.9, 1.6, 1.3], "range_without_RPBE": [0.9, 0.7, 0.6]}}, "from_the_gas": {"about": "Of an ideal gas that is trapped at every collision, and then either leaves or takes this step, on 15 sites a nm².", "collisions_per_site_and_s_at_10_Pa": [4200.0, 3800.0, 3500.0], "log10_chance_per_collision": {"rev-vdW-DF2": [-20.2, -17.3, -15.3], "r²SCAN+rVV10": [-14.3, -12.5, -11.2], "optB88-vdW": [-18.4, -15.9, -14.1], "RPBE": [-45.8, -38.5, -33.4], "range": [31.5, 26.0, 22.2], "range_without_RPBE": [5.9, 4.8, 4.1]}}}, "in_rev-vdW-DF2": {"apart": {"Rh(hfac)(CO)2*": "Rh to 1 Zn; O to 1 Zn (×2); C to 1 Zn"}, "along_the_path": {"before": {"eV_against_the_top_on_the_structures_mesh": -2.33, "parting_C8–H9_Å": 1.09, "bonded": "Rh to 3 Zn; C to 1 Zn (×2); O to 2 Zn"}, "top": {"eV_against_the_top_on_the_structures_mesh": 0.0, "parting_C8–H9_Å": 1.99, "bonded": "Rh to 3 Zn; C to 1 Zn (×2); H to 1 Zn; O to 2 Zn"}, "after": {"eV_against_the_top_on_the_structures_mesh": -0.64, "parting_C8–H9_Å": 3.47, "bonded": "Rh to 1 Zn; C to 2 Zn; H to 2 Zn; C to 1 Zn; O to 1 Zn"}}, "at_the_top": {"bonds_to_the_slab_Å": {"Rh1–Zn(l)": [2.6, 2.72, 2.79], "C8–Zn(l)": [2.08], "H9–Zn(l)": [1.75], "C10–Zn(l)": [2.07], "O11–Zn(l)": [2.06, 2.12]}, "own_bonds_Å": {"Rh1–C2": 1.93, "C2–O3": 1.15, "Rh1–C4": 1.85, "C4–O5": 1.16, "Rh1–O6": 2.29, "O6–C7": 1.27, "C7–C8": 1.41, "C8–C10": 1.47, "Rh1–O11": 2.16, "C10–O11": 1.48, "C10–C12": 1.52, "C12–F13": 1.36, "C12–F14": 1.37, "C12–F15": 1.36, "C7–C16": 1.54, "C16–F17": 1.35, "C16–F18": 1.36, "C16–F19": 1.36}, "bader_charge_e": -1.76, "bader_charges_e": {"Rh1": 0.45, "C2": 1.01, "O3": -1.1, "C4": 0.94, "O5": -1.11, "O6": -1.05, "C7": 0.82, "C8": -0.33, "C10": 0.2, "O11": -1.03, "C12": 1.7, "F13": -0.64, "F14": -0.65, "F15": -0.62, "C16": 1.72, "F17": -0.62, "F18": -0.65, "F19": -0.64}, "work_function_eV": {"the_layer_alone": 4.65, "with_it": 5.41}, "wavenumbers_cm-1": "685i 35 37 38 44 47 54 58 62 72 80 95 102 123 126 153 170 186 227 240 266 290 312 330 358 386 395 430 438 440 462 482 489 492 518 524 547 573 621 647 690 717 738 810 876 895 997 1040 1061 1078 1096 1140 1198 1324 1420 1972 2024", "structure_Å": "Rh1 0.00 0.00 4.34; C2 1.51 -0.52 5.42; O3 2.39 -0.96 6.01; C4 -1.04 -1.43 4.86; O5 -1.63 -2.29 5.35; O6 -1.24 1.51 5.54; C7 -1.53 2.63 5.02; C8 -0.77 3.29 4.03; H9 -0.88 5.18 3.43; C10 0.68 3.09 3.92; O11 1.08 1.71 3.57; C12 1.49 3.52 5.12; F13 1.33 4.84 5.37; F14 2.84 3.31 4.92; F15 1.19 2.86 6.27; C16 -2.85 3.22 5.55; F17 -2.76 3.41 6.88; F18 -3.17 4.41 4.99; F19 -3.89 2.38 5.33; Zn(l) 1.10 -0.97 2.19; Zn(l) -0.38 1.42 2.05; Zn(l) -1.62 -0.82 2.22; Zn(l) -1.64 3.85 2.22; Zn(l) -0.28 6.24 2.17; Zn(l) 1.23 3.98 2.13; Zn(l) 2.53 1.47 2.14"}}, "notes": ["In RPBE the reactant lies above the free molecule at this structure, so barriers and rates from that state mean little there."], "run_times": ["a search for a fragment's layers with the learned potential PET-MAD (133 atoms): 1,267 s on 16 vCPUs (AMD EPYC).", "anneals by molecular dynamics, and relaxations with a learned potential, and not DFT (125 atoms): 46 s on one shared H100.", "relaxations with a learned potential, and not DFT (125 atoms): 1 s on one shared H100.", "rev-vdW-DF2 relaxation of a slab in our DFT code, 2 runs (125 atoms): 81 to 326 s each on 16 vCPUs (AMD EPYC, Intel Xeon).", "rev-vdW-DF2 single point on a slab in our DFT code, with a search for lower electronic states, 2 runs (125 atoms): 76 to 1,371 s each on 16 vCPUs (AMD EPYC, Intel Xeon).", "a search for a fragment's poses with the learned potential PET-MAD (144 atoms): 2,638 s on 16 vCPUs (Intel Xeon).", "a search for a step's saddles with the learned potential PET-MAD (144 atoms): 1,085 s on 16 vCPUs (AMD EPYC).", "rev-vdW-DF2 search for a saddle and its ends in our DFT code, with the learned potential PET-MAD choosing the steps (144 atoms): 3,625 s on 16 vCPUs (Intel Xeon).", "a run of our DFT code that needed more memory, 2 runs (125 to 144 atoms): 767 s each on 16 vCPUs (Intel Xeon).", "rev-vdW-DF2 single point on a slab in our DFT code, with a search for lower electronic states, 2 runs (125 to 144 atoms): 651 to 664 s each on 32 vCPUs (AMD EPYC).", "r²SCAN+rVV10 single point on a slab in our DFT code, with a search for lower electronic states, 2 runs (125 to 144 atoms): 414 to 828 s each on 16 vCPUs (AMD EPYC, Intel Xeon).", "optB88-vdW single point on a slab in our DFT code, with a search for lower electronic states, 2 runs (125 to 144 atoms): 171 to 283 s each on 16 vCPUs (Intel Xeon).", "RPBE single point on a slab in our DFT code, with a search for lower electronic states, 2 runs (125 to 144 atoms): 95 to 209 s each on 16 vCPUs (AMD EPYC, Intel Xeon).", "rev-vdW-DF2 force constants of an adsorbate by finite differences in our DFT code, 4 runs (144 atoms): 1,059 to 2,676 s each on 16 vCPUs (AMD EPYC, Intel Xeon)."]}